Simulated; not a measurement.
{"title": "Diffusion of B through Ni₃Al, as an interstitial", "series": ["B in intermetallic compounds, between the sites", "Light impurities in Ni₃Al, between the sites"], "method": "Plane-wave PAW DFT in VASP 6.6.1, in a neutral periodic cell of the ideal crystal, of fixed size, with no spin–orbit coupling. The supercells have no spin, though PBEsol tested the guest's main structures for a moment. The learned potentials PET-MAD-S 1.6 and PET-OMat-S 1.0 proposed structures and shaped the optimiser's steps, and give none of the values. r²SCAN relaxed them with quicker settings: a coarse 2×2×2 k-mesh, a smearing of 0.2 eV, a cutoff of 400 eV, and softer PAW datasets, some with fewer semicore shells. Those also gave the guest's force constants, by central differences with the host held still. Its final energies are single points at 500 eV, with the recommended or harder datasets, on a 6×6×6 mesh in the coarse mesh's density (Harris's energy), extrapolated from a smearing of 0.1 eV to none. For those each structure was given any symmetry that it had within 0.1 Å, and stretched to those datasets' lattice, which was relaxed at 800 eV. r²SCAN+rVV10, PBEsol and RPBE gave single points at those structures on the coarse mesh, stretched to each one's own lattice (for r²SCAN+rVV10 only to first order, by the pressure), and take r²SCAN's correction for the mesh and its force constants. Each relaxed its own gases and elements.", "search": "Between them the potentials found 9 forms and tried 54 paths. r²SCAN's runs on those that could matter numbered 5 for single points, 1 for relaxations and 1 for searches for saddles. Each new saddle that converged was followed down to its ends. Twenty random cases were searched again, harder and from another seed but with the same potentials. They gave no path that was over 0.02 eV (1%) lower. The guest may push out a host atom that stays near, but the crystal has no other defect. In a real film, grain boundaries are often much faster than the lattice.", "definitions": "A migration barrier is the highest saddle of the lowest path found on which the guest can travel without end in those directions, over its lowest form. Directions are on the conventional cell's three axes. The diffusivity is a lone interstitial's, from harmonic transition-state theory for each hop found, summed over the crystal's network of them. It counts only the guest's own vibrations, and leaves out the host's, tunnelling, recrossing, expansion, melting and changes of phase. The theory fails where a barrier is under a few kT, and an error of 0.1 eV is 0.75 decades at 400 °C. The activation energy and D₀ are those of the tangent to ln D against 1/kT. The permeability is the interstitials' steady flux times a film's thickness, with 1 bar of each named gas on one side and no guest on the other. It assumes a dilute solution, surfaces in equilibrium with the gases, and that no compound of the guest forms, so under a reactive gas it's only a coefficient, to be scaled down to the guest's real activity. A relaxation volume is the defect's swelling of the crystal at a fixed shape: the rise in the cell's pressure times its volume, over the bulk modulus for an even scaling of the perfect crystal. A free crystal's can differ much where the crystal is anisotropic or its atoms shift under pressure, and a small one even in sign. The strain energy is roughly what the even swelling would release, and hasn't been taken off.", "known_errors": "The main method was set against measurements of B, C, N or O in compounds: 1 of its activation energies was off by 8% (0.17 eV too high). That had too few cases for a verdict. Any other quantity here is unchecked. In tests, a still finer mesh moved barriers by up to 0.04 eV (3%) in eight cases, harder datasets at 600 eV by up to 0.01 eV (1%) in six, and a self-consistent density by as much in five. The fine mesh's own correction can be 0.2 eV (about 10%), so the path that the coarse one chose may not be quite the lowest. The cell's size wasn't tested. Relaxation volumes come from the coarse mesh, and were up to 12% off for five interstitials, and probably about 20% for copper's vacancy, though one doubtful test gave 50%. A hop that seemed to lie well under the highest had only one single point, which can miss its top.", "doubts": ["With spin, r²SCAN makes this crystal ferromagnetic. These runs leave that out."], "host": {"name": "Ni₃Al", "structure": "Cu₃Au type", "space_group": "Pm-3m (221)", "r²SCAN lattice constants, Å": [3.523, 3.523, 3.523], "r²SCAN bulk modulus, under a uniform stretch with no relaxation, GPa": 203, "supercell": "108 sites, about 11 Å or more from their images", "formation energy, eV per atom": {"r²SCAN": -0.42, "r²SCAN+rVV10": -0.41, "PBEsol": -0.45, "RPBE": -0.42}, "r²SCAN mean Bader charges, e": {"Ni": -0.68, "Al": 2.03}}, "traps": "In r²SCAN, the Al vacancy binds this guest by 0.51 eV. In r²SCAN, the Ni vacancy binds this guest by 0.44 eV. Such traps lower the effective diffusivity, but not the steady permeation by interstitials.", "values": {"migration barrier in all three dimensions, eV": {"static": {"r²SCAN": 2.51, "r²SCAN+rVV10": 2.54, "PBEsol": 2.58, "RPBE": 2.31}, "with zero-point energies": {"r²SCAN": 2.47, "r²SCAN+rVV10": 2.5, "PBEsol": 2.54, "RPBE": 2.27}}, "agreement": "r²SCAN, r²SCAN+rVV10, PBEsol and RPBE put the lowest static barrier from 2.31 to 2.58 eV, a spread of 11% of r²SCAN's value.", "diffusivity": {"log₁₀ D, with D in m²/s": {"100 °C": {"r²SCAN": -39.1, "r²SCAN+rVV10": -39.5, "PBEsol": -40.1, "RPBE": -36.4}, "400 °C": {"r²SCAN": -24.1, "r²SCAN+rVV10": -24.3, "PBEsol": -24.6, "RPBE": -22.6}, "800 °C": {"r²SCAN": -17.1, "r²SCAN+rVV10": -17.2, "PBEsol": -17.4, "RPBE": -16.1}}, "activation energy at 400 °C, eV": {"r²SCAN": 2.51, "r²SCAN+rVV10": 2.53, "PBEsol": 2.58, "RPBE": 2.3}, "log₁₀ D₀ at 400 °C, with D₀ in m²/s": {"r²SCAN": -5.3, "r²SCAN+rVV10": -5.3, "PBEsol": -5.3, "RPBE": -5.3}}, "log₁₀ of the permeability, in atoms m⁻¹ s⁻¹": {"under B₂H₆ and H₂": {"100 °C": {"r²SCAN": 6.6, "r²SCAN+rVV10": 7.2, "PBEsol": 8.4, "RPBE": 9.0}, "400 °C": {"r²SCAN": 16.1, "r²SCAN+rVV10": 16.5, "PBEsol": 17.1, "RPBE": 17.5}, "800 °C": {"r²SCAN": 20.7, "r²SCAN+rVV10": 20.9, "PBEsol": 21.3, "RPBE": 21.5}}}}, "the lowest form, in r²SCAN": {"form": "The guest lies 1.76 Å from the nearest site, which is one of Ni.", "guest's nearest atoms' distances, Å": {"Ni": [1.88, 1.88, 1.88, 1.88, 1.88, 1.88]}, "guest's Bader charge, e": -0.12, "guest's Bader volume, Å³": 6.1, "quanta of the guest's vibrations, meV": [87, 87, 87], "relaxation volume, Å³": 8.5, "strain energy of the fixed cell, eV": 0.04, "atoms around the guest (x y z from it, Å)": "Ni 0.00 0.00 -1.88; Ni 0.00 -1.88 0.00; Ni -1.88 0.00 0.00; Ni 1.88 0.00 0.00; Ni 0.00 1.88 0.00; Ni 0.00 0.00 1.88; Al -1.78 -1.78 -1.78; Al 1.78 -1.78 -1.78; Al -1.78 1.78 -1.78; Al 1.78 1.78 -1.78; Al -1.78 -1.78 1.78; Al 1.78 -1.78 1.78; Al -1.78 1.78 1.78; Al 1.78 1.78 1.78"}, "the highest saddle for travel in all three dimensions, in r²SCAN": {"on a hop in which": "the guest moves 2.49 Å", "form": "The guest lies 1.26 Å from the nearest site, which is one of Ni.", "guest's nearest atoms' distances, Å": {"Ni": [1.76, 1.76, 2.1, 2.1], "Al": [2.22, 2.22]}, "guest's Bader charge, e": -0.41, "guest's Bader volume, Å³": 8.2, "quanta of the guest's vibrations across the path, meV": [64, 120], "relaxation volume, Å³": 11.0, "strain energy of the fixed cell, eV": 0.06, "atoms around the guest (x y z from it, Å)": "Ni -1.41 -1.05 0.00; Ni 1.05 1.41 0.00; Ni -0.90 0.90 -1.66; Ni -0.90 0.90 1.66; Al 0.81 -0.81 -1.90; Al 0.81 -0.81 1.90; Ni 2.43 -0.69 0.00; Ni 0.69 -2.43 0.00; Ni -2.79 1.00 0.00; Ni -1.00 2.79 0.00; Ni 2.56 1.05 -1.81; Ni -1.05 -2.56 -1.81; Ni 2.56 1.05 1.81; Ni -1.05 -2.56 1.81; Al -2.83 -0.77 -1.84; Al 0.77 2.83 -1.84; Al -2.83 -0.77 1.84; Al 0.77 2.83 1.84"}, "path": {"about": "These hops can be repeated without end, with any steps between forms that differ by under 0.35 Å, which are taken to have no barrier and aren't listed. Energies here are r²SCAN's with the quicker settings, which can be 0.1 eV or more off, over form A, which is the lowest. A form with no energy wasn't fully relaxed in DFT, and its shape may be a learned potential's.", "forms": {"A": {"energy, eV": 0.0, "form": "The guest lies 1.76 Å from the nearest site, which is one of Ni.", "guest's nearest atoms' distances, Å": {"Ni": [1.88, 1.88, 1.88, 1.88, 1.88, 1.88]}}, "B": {"energy, eV": null, "form": "The guest lies 1.76 Å from the nearest site, which is one of Ni.", "guest's nearest atoms' distances, Å": {"Ni": [1.85, 1.85, 1.85, 1.85], "Al": [2.06, 2.06]}}}, "hops": [{"from": "A", "to": "B", "in which": "the guest moves 2.49 Å", "top, eV": 2.55}, {"from": "B", "to": "A", "in which": "the guest moves 2.49 Å", "top, eV": 2.55}]}, "run_times": ["a perfect crystal, relaxed in r²SCAN in VASP, 5 runs (1 to 12 atoms): 50 to 417 s each on 32 vCPUs (AMD EPYC, Intel Xeon).", "a perfect crystal, relaxed in PBEsol in VASP, 4 runs (1 to 12 atoms): 27 to 209 s each on 32 vCPUs (AMD EPYC, Intel Xeon).", "a perfect crystal, relaxed in RPBE in VASP, 4 runs (1 to 12 atoms): 27 to 324 s each on 32 vCPUs (AMD EPYC, Intel Xeon).", "a perfect crystal, relaxed in r²SCAN+rVV10 in VASP, 4 runs (1 to 12 atoms): 52 to 400 s each on 32 vCPUs (AMD EPYC, Intel Xeon).", "a reference gas, relaxed in r²SCAN in VASP, with its vibrations, 2 runs (2 to 8 atoms): 197 to 926 s each on 16 vCPUs (AMD EPYC).", "a reference gas, relaxed in PBEsol in VASP, with its vibrations, 2 runs (2 to 8 atoms): 195 to 347 s each on 16 vCPUs (AMD EPYC).", "a reference gas, relaxed in RPBE in VASP, with its vibrations, 2 runs (2 to 8 atoms): 90 to 338 s each on 16 vCPUs (AMD EPYC).", "a reference gas, relaxed in r²SCAN+rVV10 in VASP, with its vibrations, 2 runs (2 to 8 atoms): 550 to 2,376 s each on 16 vCPUs (AMD EPYC).", "single points in r²SCAN and r²SCAN+rVV10 in VASP, with Bader charges by critic2, and r²SCAN's levels on the fine mesh, 3 runs (108 to 109 atoms): 1,782 to 2,658 s each on 32 vCPUs (AMD EPYC, Intel Xeon).", "a PBEsol single point in VASP, on the coarse mesh, 3 runs (108 to 109 atoms): 553 to 667 s each on 16 vCPUs (AMD EPYC).", "a RPBE single point in VASP, on the coarse mesh, 3 runs (108 to 109 atoms): 817 to 884 s each on 16 vCPUs (AMD EPYC).", "a search for forms and paths with the learned potential PET-MAD-S 1.6, which only proposes structures (109 atoms): 609 s on 8 vCPUs (Intel Xeon).", "a search for forms and paths with the learned potential PET-OMat-S 1.0, which only proposes structures (109 atoms): 457 s on 8 vCPUs (AMD EPYC).", "the choice of the next runs, with any further paths from the learned potential PET-MAD-S 1.6, 3 runs: 2 to 4 s each on 4 vCPUs (AMD EPYC, Intel Xeon).", "a r²SCAN single point in VASP, to screen a proposed structure, 5 runs (109 atoms): 652 to 1,049 s each on 16 vCPUs (AMD EPYC, Intel Xeon).", "a r²SCAN relaxation in VASP, with the guest's force constants (109 atoms): 1,929 s on 32 vCPUs (Intel Xeon).", "a r²SCAN search for a saddle in VASP, with the guest's force constants and a descent to its ends (109 atoms): 3,563 s on 32 vCPUs (Intel Xeon).", "PBEsol single points in VASP, with and without spin, 2 runs (109 atoms): 1,779 to 1,861 s each on 16 vCPUs (AMD EPYC)."]}